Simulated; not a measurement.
{"material": "ZrO2 with Ti on 6.25% of the cation sites, as a (111) film at +1% biaxial strain", "series": ["Fluorite oxides with 2 Ti on cation sites, in a cell of 32 formula units, as a (111) film at +1% strain: the host changes", "ZrO2 with 2 X on cation sites, in a cell of 32 formula units, as a (111) film at +1% strain: the element X changes", "ZrO2 with 2 Ti on cation sites, in a cell of 32 formula units, as a (111) film: the strain changes"], "method": "Plane-wave PAW DFT in our DFT code, with static nuclei, in a neutral periodic cell of 32 formula units, Zr30Ti2O64. Structures were searched with the learned potential PET-MAD, which also proposed the steps, and relaxed on r²SCAN+rVV10's forces at the k-point (¼, ¼, ¼). Values in r²SCAN, PBEsol and LDA are each relaxed again in that functional, on its own lattice, and HSE06's are single points on the r²SCAN+rVV10 structures. Energies, gaps and charges are taken on four k-points that include Γ, after a search for lower electronic states, which also tries spin in the main method, and in the others if the gap is narrow. A gap is between the last filled and the first empty level there, a defect's included. The smooth cutoff is centred at 570 eV, or 510 eV in HSE06. The film is a bulk cell with no surfaces, whose plane is held at this strain from the same composition's stress-free polar phase (positive is tensile). It can stretch and shear out of that plane. The polar phase's long axis is a, its polar and spacer layers alternate along b, and its polar axis is c. Space groups are those of the pure oxides. Each phase was tested for a plateau by relaxing its atoms further, towards 0.001 eV/Å, and then its cell if they moved, and any fall of over 0.5 meV per formula unit was kept. The cations are in one fixed quasi-random arrangement. Coordinations are Hoppe's effective ones, with their weighted bond lengths. The search for the tetragonal phase leans against forms in which Hf and Zr lose their eighth bond, and of two searches for a sevenfold phase, one that keeps it whole is preferred to one that half collapses. Each rival phase is clamped to the same plane, in the lowest of the orientations that fit it best. The polar phase has the film's named orientation, and is listed again in its own lowest one, which is the fair match for its rivals. Lattices are in the first one's axes. The orientations that are tried follow the pure phase's shape and symmetry, so with dopants or vacancies an untried one can lie lower. The other methods keep the main one's orientations, which needn't be their lowest, as the functionals differ in how far they favour a denser one. A phase that wasn't found may last in an orientation that fits less well. Two cells' levels are lined up by the mean electrostatic potential at their O atoms. There is no vibrational, surface or interface energy.", "known_errors": ["The checks against measurements give mean differences, for r²SCAN+rVV10 unless another method is named. Our marks were set beforehand. A value's is in brackets, and changes between compositions or stresses have to be within 50% of their size, with 80% going the right way.", "The polar phase's lattice constants, against measured ones of HfO2 with Ce, Y or Zr and of ZrO2: 0.6% off on 16 values (mark 1%). This met our marks.", "The HSE06 gap, against a film of Hf0.5Zr0.5O2: 6% too high on 1 value (mark 10%). This met our marks.", "The tetragonal phase's energy over the monoclinic's at 0 K, against the heats of that change in hot HfO2 and ZrO2: 28% too high on 2 values (mark 30%); the change is 98% off. This missed our marks.", "Whether the dopants with which one lab found a high remanent polarisation (Y, La, Sr, Ba, Nd, Sm and Er) favour polar over monoclinic HfO2, at 6.25%, more than those with a low one (Al, Ga, In, Mg, Co and Ni): 42 of 42 pairs go the right way. This met our marks. The order within either group wasn't tested.", "Which way HfO2's phases move with more Y, Sr, Ba, Mg or Ce, against experiment: 5 of 6 go the right way. This met our marks. The wrong one is Mg's.", "Other dopants weren't checked, nor the effects of vacancies or strain.", "VASP's r²SCAN+rVV10 differs by 6% on 23 energies (of 36 meV per formula unit on average).", "In undoped crystals, on 33 energies (of 47 meV per formula unit on average), the differences from the RPA are 6% for r²SCAN+rVV10, 33% for r²SCAN, 13% for PBEsol, 35% for LDA and 50% for HSE06.", "A doped cell's stress-free phases are searched twice, the second time harder. So a lower form may remain.", "Another quasi-random arrangement of the dopants changed 84 energies between phases by 24% on average, and 28 meV per formula unit at most."], "lowest_of_these": {"r²SCAN+rVV10": "antipolar or polar or best-oriented polar (within 2 meV)", "r²SCAN": "polar or best-oriented polar (within 2 meV)", "PBEsol": "polar or best-oriented polar or antipolar (within 2 meV)", "LDA": "antipolar"}, "phases": {"polar orthorhombic (Pca2₁)": {"search": "PET-MAD relaxed 17 starts, of which 17 kept this phase, and r²SCAN+rVV10 refined 1.", "r²SCAN+rVV10": {"a_b_c_A": [5.298, 5.056, 5.08], "angles_deg": [90.8, 90.6, 90.6], "volume_per_cation_site_A3": 34.01, "by_element": {"Ti": {"coordination": 5.4, "bond_A": 1.986, "bader_charge_e": 2.35}, "Zr": {"coordination": 6.6, "bond_A": 2.146, "bader_charge_e": 2.69}, "O": {"coordination": 3.3, "bond_A": 2.133, "bader_charge_e": -1.33}}, "mean_anion_shifts_from_fluorite_A": {"tetragonal_along_a": 0.374, "polar_along_c": 0.26, "antipolar_along_c": 0.267}, "mean_stress_in_the_plane_GPa": 2.6, "rms_shift_from_the_pure_phase_A": 0.08}, "r²SCAN": {"a_b_c_A": [5.323, 5.067, 5.094], "angles_deg": [90.9, 90.6, 90.6]}, "PBEsol": {"a_b_c_A": [5.282, 5.046, 5.067], "angles_deg": [90.8, 90.6, 90.6]}, "LDA": {"a_b_c_A": [5.228, 5.011, 5.026], "angles_deg": [90.8, 90.7, 90.6]}, "gap_eV": {"r²SCAN+rVV10": 3.43, "r²SCAN": 3.47, "PBEsol": 3.03, "LDA": 3.03}}, "monoclinic (P2₁/c)": {"search": "PET-MAD relaxed 21 starts, of which 21 kept this phase, and r²SCAN+rVV10 refined 4.", "r²SCAN+rVV10": {"a_b_c_A": [5.093, 5.299, 4.935], "angles_deg": [89.7, 94.8, 90.2], "volume_per_cation_site_A3": 33.18, "by_element": {"Ti": {"bond_A": 2.022, "bader_charge_e": 2.35}, "Zr": {"coordination": 6.7, "bond_A": 2.133, "bader_charge_e": 2.68}, "O": {"coordination": 3.3, "bond_A": 2.121, "bader_charge_e": -1.33}}, "mean_stress_in_the_plane_GPa": -4.5}, "r²SCAN": {"a_b_c_A": [5.118, 5.311, 4.947], "angles_deg": [89.7, 94.8, 90.2]}, "PBEsol": {"a_b_c_A": [5.08, 5.292, 4.918], "angles_deg": [89.7, 94.8, 90.1]}, "LDA": {"a_b_c_A": [5.029, 5.256, 4.882], "angles_deg": [89.6, 94.8, 90.1]}, "gap_eV": {"r²SCAN+rVV10": 3.67, "r²SCAN": 3.65, "PBEsol": 3.28, "LDA": 3.31}}, "antipolar orthorhombic (Pbca)": {"search": "PET-MAD relaxed 22 starts, of which 22 kept this phase, and r²SCAN+rVV10 refined 2.", "r²SCAN+rVV10": {"a_b_c_A": [5.273, 5.041, 5.089], "angles_deg": [90.9, 90.8, 91.0], "volume_per_cation_site_A3": 33.81, "by_element": {"Ti": {"coordination": 6.2, "bond_A": 2.049, "bader_charge_e": 2.35}, "Zr": {"coordination": 6.8, "bond_A": 2.156, "bader_charge_e": 2.69}, "O": {"coordination": 3.4, "bond_A": 2.146, "bader_charge_e": -1.33}}, "mean_stress_in_the_plane_GPa": 5.1}, "r²SCAN": {"a_b_c_A": [5.287, 5.055, 5.105], "angles_deg": [90.9, 90.9, 91.1]}, "PBEsol": {"a_b_c_A": [5.26, 5.031, 5.076], "angles_deg": [90.9, 90.8, 91.0]}, "LDA": {"a_b_c_A": [5.219, 4.995, 5.034], "angles_deg": [90.9, 90.7, 90.9]}, "gap_eV": {"r²SCAN+rVV10": 3.33, "r²SCAN": 3.3, "PBEsol": 2.95, "LDA": 2.99}}, "tetragonal (P4₂/nmc)": {"search": "PET-MAD relaxed 19 starts, of which 19 kept this phase, and r²SCAN+rVV10 refined 3.", "r²SCAN+rVV10": {"a_b_c_A": [5.233, 5.069, 5.083], "angles_deg": [90.7, 91.3, 91.2], "volume_per_cation_site_A3": 33.69, "by_element": {"Ti": {"coordination": 4.7, "bond_A": 1.922, "bader_charge_e": 2.34}, "Zr": {"coordination": 6.4, "bond_A": 2.14, "bader_charge_e": 2.69}, "O": {"coordination": 3.1, "bond_A": 2.123, "bader_charge_e": -1.34}}, "mean_stress_in_the_plane_GPa": 0.5, "rms_shift_from_the_pure_phase_A": 0.16, "share_of_Hf_and_Zr_with_eight_bonds_of_those_that_vacancies_allow": 0.87}, "r²SCAN": {"a_b_c_A": [5.255, 5.08, 5.095], "angles_deg": [90.7, 91.4, 91.2]}, "PBEsol": {"a_b_c_A": [5.21, 5.058, 5.073], "angles_deg": [90.6, 91.4, 91.3]}, "LDA": {"a_b_c_A": [5.15, 5.023, 5.036], "angles_deg": [90.6, 91.5, 91.4]}, "gap_eV": {"r²SCAN+rVV10": 3.8, "r²SCAN": 3.82, "PBEsol": 3.38, "LDA": 3.36}}, "best-oriented polar": {"search": "PET-MAD relaxed 22 starts, of which 22 kept this phase, and r²SCAN+rVV10 refined 2.", "r²SCAN+rVV10": {"a_b_c_A": [5.298, 5.056, 5.08], "angles_deg": [90.8, 90.6, 90.6], "volume_per_cation_site_A3": 34.01, "by_element": {"Ti": {"coordination": 5.4, "bond_A": 1.986, "bader_charge_e": 2.35}, "Zr": {"coordination": 6.6, "bond_A": 2.146, "bader_charge_e": 2.69}, "O": {"coordination": 3.3, "bond_A": 2.133, "bader_charge_e": -1.33}}, "mean_stress_in_the_plane_GPa": 2.6}, "r²SCAN": {"a_b_c_A": [5.322, 5.067, 5.095], "angles_deg": [90.9, 90.6, 90.6]}, "PBEsol": {"a_b_c_A": [5.282, 5.046, 5.067], "angles_deg": [90.8, 90.6, 90.6]}, "LDA": {"a_b_c_A": [5.228, 5.011, 5.026], "angles_deg": [90.8, 90.7, 90.6]}, "gap_eV": {"r²SCAN+rVV10": 3.43, "r²SCAN": 3.46, "PBEsol": 3.03, "LDA": 3.03}}, "non-polar orthorhombic (Pbcn)": {"not_found": "It wasn't found without stress, so it wasn't tried as a film."}}, "r²SCAN+rVV10_structure_of_the_polar_phase": {"cell_A": [[10.596, -0.07, -0.078], [-0.038, 10.111, -0.078], [-0.038, -0.07, 10.159]], "fractional_positions": {"Ti": "0.0251 0.0010 0.0043; 0.2248 0.4967 0.2592", "Zr": "0.0157 0.0095 0.5001; 0.9860 0.2370 0.2457; 0.9840 0.2403 0.7535; 0.0192 0.5103 0.0036; 0.0115 0.5075 0.5006; 0.9886 0.7429 0.2534; 0.9856 0.7442 0.7510; 0.2355 0.0087 0.2487; 0.2330 0.0050 0.7537; 0.2622 0.2450 0.0013; 0.2648 0.2403 0.5011; 0.2325 0.5085 0.7474; 0.2678 0.7394 0.0027; 0.2629 0.7378 0.4937; 0.5130 0.0113 0.9996; 0.5142 0.0087 0.4989; 0.4880 0.2465 0.2531; 0.4837 0.2446 0.7505; 0.5171 0.5119 0.9966; 0.5145 0.5089 0.4974; 0.4863 0.7417 0.2488; 0.4825 0.7427 0.7469; 0.7355 0.0076 0.2459; 0.7331 0.0098 0.7486; 0.7655 0.2422 0.9968; 0.7660 0.2420 0.4979; 0.7372 0.5066 0.2484; 0.7353 0.5102 0.7496; 0.7655 0.7475 0.0015; 0.7635 0.7436 0.4995", "O": "0.1387 0.1434 0.1281; 0.1149 0.1427 0.3773; 0.1371 0.1427 0.6298; 0.1054 0.1352 0.8832; 0.0703 0.4073 0.1804; 0.1833 0.4087 0.4225; 0.0668 0.4067 0.6743; 0.1806 0.4064 0.9229; 0.1485 0.6337 0.1339; 0.1109 0.6381 0.3774; 0.1340 0.6443 0.6269; 0.1141 0.6464 0.8798; 0.0675 0.9074 0.1677; 0.1784 0.9036 0.4202; 0.0664 0.9083 0.6760; 0.1807 0.9105 0.9340; 0.3874 0.1169 0.1266; 0.3642 0.1054 0.3763; 0.3852 0.1071 0.6260; 0.3592 0.1115 0.8770; 0.3140 0.3584 0.1845; 0.4329 0.3380 0.4321; 0.3169 0.3434 0.6772; 0.4305 0.3435 0.9300; 0.3983 0.6195 0.1144; 0.3568 0.6006 0.3629; 0.3833 0.6069 0.6181; 0.3640 0.6074 0.8701; 0.3205 0.8471 0.1761; 0.4302 0.8378 0.4283; 0.3143 0.8413 0.6753; 0.4289 0.8464 0.9217; 0.6391 0.1438 0.1245; 0.6144 0.1421 0.3734; 0.6354 0.1446 0.6241; 0.6089 0.1428 0.8746; 0.5679 0.4091 0.1758; 0.6813 0.4068 0.4251; 0.5662 0.4109 0.6776; 0.6840 0.4097 0.9253; 0.6442 0.6419 0.1244; 0.6130 0.6414 0.3737; 0.6352 0.6434 0.6238; 0.6141 0.6469 0.8738; 0.5676 0.9080 0.1740; 0.6812 0.9086 0.4263; 0.5656 0.9083 0.6750; 0.6823 0.9115 0.9288; 0.8937 0.1007 0.1145; 0.8658 0.1060 0.3703; 0.8856 0.1077 0.6213; 0.8561 0.1173 0.8672; 0.8207 0.3394 0.1770; 0.9321 0.3405 0.4247; 0.8181 0.3445 0.6752; 0.9324 0.3472 0.9275; 0.8926 0.6090 0.1270; 0.8628 0.6075 0.3764; 0.8853 0.6086 0.6262; 0.8651 0.6164 0.8772; 0.8186 0.8398 0.1826; 0.9316 0.8416 0.4292; 0.8173 0.8423 0.6804; 0.9357 0.8601 0.9316"}}, "run_times": ["one phase's search with PET-MAD, and its r²SCAN+rVV10 relaxations in our DFT code, 5 runs (96 atoms): 165 to 305 s each on 4 vCPUs (AMD EPYC).", "one phase's search with PET-MAD, and its r²SCAN+rVV10 relaxations in our DFT code, 5 runs (96 atoms): 132 to 259 s each on 8 vCPUs (AMD EPYC).", "tighter r²SCAN+rVV10 relaxations of the phases in our DFT code, 6 runs (96 atoms): 41 to 166 s each on 8 vCPUs (AMD EPYC, Intel Xeon).", "one phase's r²SCAN+rVV10 relaxations in our DFT code as a clamped film, with starts and steps from PET-MAD, 5 runs (96 atoms): 236 to 686 s each on 8 vCPUs (AMD EPYC, AMD EPYC 9755, Intel Xeon).", "r²SCAN+rVV10 single points in our DFT code, with a search for lower electronic states and Bader charges (96 atoms): 2,081 s on 8 vCPUs (Intel Xeon).", "the phases, bands and saddle relaxed again in r²SCAN, in our DFT code, with steps from PET-MAD (96 atoms): 2,046 s on 8 vCPUs (AMD EPYC).", "tighter r²SCAN relaxations of the phases in our DFT code (96 atoms): 378 s on 8 vCPUs (Intel Xeon).", "r²SCAN single points in our DFT code, with a search for lower electronic states (96 atoms): 1,347 s on 8 vCPUs (Intel Xeon).", "the phases, bands and saddle relaxed again in PBEsol, in our DFT code, with steps from PET-MAD (96 atoms): 4,225 s on 8 vCPUs (Intel Xeon).", "tighter PBEsol relaxations of the phases in our DFT code (96 atoms): 312 s on 8 vCPUs (Intel Xeon).", "PBEsol single points in our DFT code, with a search for lower electronic states (96 atoms): 252 s on 8 vCPUs (Intel Xeon).", "the phases, bands and saddle relaxed again in LDA, in our DFT code, with steps from PET-MAD (96 atoms): 4,519 s on 8 vCPUs (Intel Xeon).", "tighter LDA relaxations of the phases in our DFT code (96 atoms): 283 s on 8 vCPUs (AMD EPYC).", "LDA single points in our DFT code, with a search for lower electronic states (96 atoms): 174 s on 8 vCPUs (Intel Xeon).", "HSE06 single points in our DFT code, with a search for lower electronic states (96 atoms): 4,985 s on 16 vCPUs (Intel Xeon)."]}